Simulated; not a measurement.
{"formula": "NaCeCu2F8", "space_group": "I422", "property": "effective masses", "method": {"name": "r²SCAN+U without spin–orbit coupling or phonons, as the bare bands' conductivity masses, averaged over each edge's carriers at 300 K", "program": "The DFT code and BoltzTraP2 26.3.1"}, "notes": ["A carrier's mass is the harmonic mean over directions.", "The distance to the next band is the least at one k-point, among the states within 0.1 eV of the edge.", "The masses are averaged over magnetic domains.", "The moments are held in their order, which a real crystal may have lost at 300 K. Another order, even of nearly the same energy, can halve or double a heavy mass.", "Values are capped at 50 mₑ. A heavier mass is only rough, and the interpolation's noise can make it far too light.", "These masses can depend strongly on the U, and with the same U two codes differed by a quarter in one of our tests. Real carriers in such a crystal may hop as small polarons, which are left out.", "The remaining notes are on the crystal's structure and ground state.", "r²SCAN+U can choose the wrong magnetic order, or give one to a crystal that really has none."], "caution": "Some of these results are doubtful; see the notes after them.", "structure": {"cell": {"a": 5.465, "c": 10.501}, "sites": [["Na", "2a", 0, 0, 0], ["Ce", "2b", 0, 0, 0.5], ["Cu", "4d", 0, 0.5, 0.25], ["F", "16k", 0.1734, 0.3194, 0.624]], "relaxed_in": "r²SCAN+U (U = 1 eV on Ce)", "starting_structure": "a guess, made by putting other elements into another crystal's structure, and relaxing or resizing it with learned potentials"}, "values": {"electron_mass_mₑ": 7.5, "electron_masses_by_direction_mₑ": {"in the ab plane": 14, "along c": 3.8}, "electron_density_of_states_mass_mₑ": 8.0, "effective_density_of_conduction_states_at_300_K_per_cm3": 5.6e+20, "distance_to_the_next_conduction_band_of_its_spin_eV": 0.08, "hole_mass_mₑ": 49, "hole_masses_by_direction_mₑ": {"in the ab plane": "over 50", "along c": 25}, "hole_density_of_states_mass_mₑ": 21, "effective_density_of_valence_states_at_300_K_per_cm3": 2.4e+21, "distance_to_the_next_valence_band_of_its_spin_eV": 1.96}, "ground_state": {"method": "r²SCAN+U", "program": "dft", "energy_above_hull_meV_per_atom": 5, "magnetic_order": "antiferromagnetic"}, "notes_on_the_results": {"notes": ["Holes: 96 mₑ in the ab plane and 25.0 along c, with a harmonic mean of 49.4. Their density-of-states mass, with all bands and valleys, is 20.9 mₑ. At the edge's own wavevector, the next band of its spin lies 2.01 eV lower. Among the states within 0.1 eV of the edge, that vertical distance falls to about 1.96 eV.", "The conduction band may be cerium's 4f, which r²SCAN misplaces.", "The magnetic cell is twice as large as the crystal's primitive cell. That folds the bands, so the next band can be the same one, brought from another wavevector.", "The remaining notes are on the crystal's structure and ground state.", "An order of the f orbitals shifts atoms by up to 0.02 Å, which is averaged out in the structure that is given.", "The crystal has moments on Cu, which has no U, and in our tests on such compounds so narrow a gap in r²SCAN+U was typically a seventh of HSE06's."], "on_the_method": {"known_error": "We have no test on magnets or on bands as narrow as its electrons' and holes', whose masses depend strongly on the functional and the U, and whose real carriers often hop as small polarons."}}, "run_times": {"this_property": ["r²SCAN+U single point with band energies, 4 runs (24 atoms, 300 k-points, spin-polarised): from 3.9 min (bands at 304 k-points) to 13 min (bands at 320 k-points) on 16 vCPUs, summing to 37 min.", "BoltzTraP2, band interpolation and Boltzmann transport (24 atoms, 6 bands, 355 irreducible k-points): 6 s on 4 vCPUs (AMD EPYC).", "Together these used 9.8 vCPU-hours."]}}